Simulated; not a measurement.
{"formula": "CrNi14Si", "space_group": "P4/mmm", "property": "relaxed structure and formation energy", "method": {"name": "r²SCAN", "program": "dft", "known_error": "On magnetic metals in our tests, it missed measured formation enthalpies by 0.08 eV per atom and volumes by 2% on average. Its competing phases and elements may have used any of our builds. Put on one zero, their energies agreed within 0.13 meV per atom in nine of ten, but about one magnetic run in fifty ended in another state."}, "notes": ["A learned potential took the relaxation's first steps, and DFT finished it. No distortion of lower symmetry was looked for, except any that an order of spins or orbitals brings, so the crystal may be unstable against one.", "The hull is built from a list of measured and predicted phases of these elements, in the same method. Most of those were relaxed by a learned potential and then loosely by DFT, which in a few left the potential's cell as it was.", "In our tests the cohesive energies of 22 transition metals missed by 0.4 eV per atom on average, and a compound carries its elements' errors in proportion.", "The states at the Fermi level are averaged over about 0.1 eV.", "A label such as Ni1 counts that element's sites, in the structure's order.", "Our list of phases has no other structure of this formula, so none was compared.", "r²SCAN puts the magnetic metals Cr, Fe and Co too low in energy beside many of their compounds, so one that has been made can seem unstable, most of all where that element is among its competing phases. In our tests, the formation energies of CoSb, Co₂P, Zr₂Co, HfCo₂, FeGe, FeSi and Cr₃Si lay about 0.1 to 0.2 eV per atom above measured ones, but those of Pt's alloys with Cr or Fe (CrPt₃, FePt, FePt₃ and Fe₃Pt) lay about as far below.", "r²SCAN can give a metal moments that are too large, or that the real one lacks, and can choose the wrong order."], "structure": {"cell": {"a": 4.939, "c": 6.98}, "sites": [["Cr", "1a", 0, 0, 0], ["Ni", "1b", 0, 0, 0.5], ["Ni", "1d", 0.5, 0.5, 0.5], ["Ni", "2e", 0, 0.5, 0.5], ["Ni", "2f", 0, 0.5, 0], ["Ni", "8r", 0.252, 0.252, 0.2512], ["Si", "1c", 0.5, 0.5, 0]], "relaxed_in": "r²SCAN", "before_relaxation": {"source": "a calculated one from the Alexandria database", "space_group": "P4/mmm", "cell": {"a": 4.991, "c": 6.986}, "sites": [["Cr", "1a", 0, 0, 0], ["Ni", "1b", 0, 0, 0.5], ["Ni", "1d", 0.5, 0.5, 0.5], ["Ni", "2e", 0, 0.5, 0.5], ["Ni", "2f", 0, 0.5, 0], ["Ni", "8r", 0.2509, 0.2509, 0.2475], ["Si", "1c", 0.5, 0.5, 0]]}}, "values": {"formation_energy_eV_per_atom": -0.078, "energy_above_hull_meV_per_atom": 32, "cohesive_energy_eV_per_atom": 4.66, "band_gap_eV": 0.0, "states_at_fermi_level_per_eV_per_atom": 1.1, "unenhanced_sommerfeld_coefficient_mJ_per_K2_per_mol_of_atoms": 2.59, "density_g_per_cm3": 8.8, "volume_Å3_per_atom": 10.64, "magnetic_order": "ferrimagnetic", "kind_of_order_is_decided_in_this_method": true, "net_moment_μB_per_formula_unit": 4.87, "dimensions_of_bonding": 3, "is_polar": false, "nearest_neighbours_Å": {"Ni–Ni": 2.45, "Ni–Si": 2.46, "Cr–Ni": 2.47}, "neighbours": {"Cr": "12 Ni (4 at 2.47 and 8 at 2.48 Å) [cuboctahedron]", "Ni1, Ni2 and Ni3": "12 Ni at 2.45 to 2.47 Å [cuboctahedron]", "Ni4": "2 Cr at 2.47 Å, 2 Si at 2.47 Å and 8 Ni at 2.47 Å [cuboctahedron]", "Ni5": "10 Ni at 2.45 to 2.49 Å, 1 Si at 2.46 Å and 1 Cr at 2.48 Å [cuboctahedron]", "Si": "12 Ni (8 at 2.46 and 4 at 2.47 Å) [cuboctahedron]"}, "shortest_distances_of_other_pairs_Å": {"Cr–Si": 3.49}, "lowest_mixture_of_other_formulas": [{"formula": "Ni", "share_of_atoms": 0.732}, {"formula": "Cr6Ni16Si7", "space_group": "Fm-3m", "share_of_atoms": 0.259, "formation_energy_eV_per_atom": -0.425, "structure_is_from": "the Materials Project"}, {"formula": "Cr", "share_of_atoms": 0.009}], "energy_above_that_mixture_meV_per_atom": 32}, "notes_on_the_results": {"notes": ["The formation energy is relative to antiferromagnetic bcc Cr, ferromagnetic fcc Ni and diamond Si.", "The relaxed crystal is itself among the listed phases, one from Alexandria."]}, "run_times": {"relaxation_and_ground_state": ["The learned potential PET-OMat, first guess at the structure, which DFT may not use (16 atoms): 8 s on 4 vCPUs (AMD EPYC).", "r²SCAN single point, 8 runs (16 atoms): from 10 s (245 k-points, light settings) to 25 s (250 k-points, spin-polarised, light settings) on 4 vCPUs (AMD EPYC), summing to 2.7 min.", "r²SCAN single point, 3 runs (spin-polarised): from 25 s (32 atoms, 96 k-points, light settings) to 73 s (16 atoms, 1,280 k-points) on 16 vCPUs, summing to 2.2 min.", "r²SCAN relaxation, 2 runs (16 atoms, 216 k-points, spin-polarised): 24 s (5 steps) and 26 s (4 steps) on 16 vCPUs.", "r²SCAN single point, 4 runs (32 atoms, spin-polarised, light settings): from 22 s (100 k-points) to 65 s (128 k-points) on 16 vCPUs (AMD EPYC), summing to 2.5 min.", "r²SCAN single point with band energies (16 atoms, 1,280 k-points, bands at 144 k-points, spin-polarised): 46 s on 16 vCPUs (AMD EPYC).", "Together these used 1.9 vCPU-hours."]}}